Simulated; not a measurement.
{"formula": "Ge3SeS2", "space_group": "P2_1/m", "property": "point defect", "of": {"defect": "Ge vacancy", "site": ["Ge", "2e", 0.255, 0.25, 0.4931]}, "method": {"name": "HSE06 supercell at one k-point, with the atoms held where r²SCAN+rVV10 left them after a search in PBEsol, and corrected for its size", "program": "VASP 6.6.1, with our DFT code for the band gap and the permittivities, and pydefect 0.10.1 for the correction"}, "notes": ["Charges from +2 to −2 were calculated, in a supercell of 72 atoms whose images lie 11.6 Å apart. There, at one mean-value k-point, away from Γ, VASP relaxed 33 defect structures with PBEsol, and then, with r²SCAN+rVV10, the best at each charge that the defect held. A relaxation stops, often at its first step in the second functional, once it is predicted to gain under 4 meV more in the first or 8 meV in the second, and that gain is counted. One that runs out of steps may have up to 50 meV left. The size correction (after Kumagai and Oba) uses a static permittivity of 18 to 32 by axis. Of three sites it is on the one that is lowest at a charge of −2, by 0.16 and 0.25 eV in PBEsol. Its other charges were started only there, and on another site its levels may differ.", "At a charge of 0 or above, the vacancy's holes can bond the anions around it in many ways. So further starting structures brought those anions together, or moved one towards the empty site. The most promising new structures, if any, were also relaxed in r²SCAN+rVV10, and count where it finds them clearly lower. A still lower one isn't ruled out.", "A shallow level's depth isn't the hybrid's own, since the model takes its mass and permittivity from the study in r²SCAN."], "caution": "Some of these results are doubtful; see the notes after them.", "values": {"host_band_gap_eV": 0.9, "stable_charges": [0, -1, -2], "transition_levels": [{"charges": "0/-1", "above_valence_band_eV": 0.02, "below_conduction_band_eV": 0.88, "kind": "shallow acceptor"}, {"charges": "-1/-2", "above_valence_band_eV": 0.07, "below_conduction_band_eV": 0.83, "kind": "shallow acceptor"}]}, "structure": {"cell": {"a": 5.785, "b": 3.664, "c": 12.435, "beta": 98.87}, "sites": [["Ge", "2e", 0.1215, 0.25, 0.1519], ["Ge", "2e", 0.255, 0.25, 0.4931], ["Ge", "2e", 0.3393, 0.25, 0.8312], ["Se", "2e", 0.5227, 0.25, 0.2841], ["S", "2e", 0.7333, 0.25, 0.9491], ["S", "2e", 0.9478, 0.25, 0.6117]], "relaxed_in": "r²SCAN+rVV10", "starting_structure": "a calculated one from the Alexandria database"}, "ground_state": {"method": "r²SCAN+rVV10", "program": "our DFT code", "energy_above_hull_meV_per_atom": 64, "magnetic_order": "none"}, "notes_on_the_results": {"notes": ["VASP then ran HSE06 on two of the defect's structures and on the perfect cell, with the atoms held. Those are the states that were stable in r²SCAN or might become so, and the hybrid hasn't tested any other charge. The valence-band top is the perfect cell's highest level, moved by r²SCAN's step from its k-point to the true top, and the gap of 0.9 eV is HSE06's by our DFT code.", "As the Fermi level rises through the gap, the defect's charge goes from 0 to −1, then −2. (0/−1) is shallow: no deeper state of its hole was found, and a hydrogen-like model with a calculated band mass of 0.74 free-electron masses binds it by roughly 0.017 eV. (−1/−2) is shallow: no deeper state of its hole was found, and a hydrogen-like model with a calculated band mass of 0.74 free-electron masses binds it by roughly 0.069 eV. No positive state was found to be stable in the gap.", "Counting from the valence-band top, the study from r²SCAN+rVV10's energies, in the same gap, has (0/−1) shallow, about 0.017 eV from the valence-band top by a hydrogen-like model; (−1/−2) shallow, about 0.069 eV from the valence-band top by a hydrogen-like model.", "At a charge of −2, its 3 nearest S (at first 2.44 to 2.48 Å away) move by up to 0.3 Å outwards.", "In HSE06 some of the charge is in a band at a charge of −1, so that state is left out.", "These further numbers aren't settled. A state at a charge of −1 isn't counted, since some of the charge is in a band. If it is counted, then by HSE06's own states, at −1 and −2, (−1/−2) lies 0.00 eV above the valence-band top. The energy of so spread a hole depends on the cell. At its one k-point, the perfect crystal's highest filled level lies 0.14 eV below the valence-band top, and the hole gains up to 0.08 eV by exchange with itself.", "The remaining notes are on the crystal's structure and ground state.", "At its size, the gap in r²SCAN+rVV10 is typically 20 to 40% too narrow, by our tests, and can be under half the real one."], "on_the_method": {"known_error": "This sort of defect wasn't checked systematically, but donors' levels deeper than 0.1 eV were 0.3 eV from measured ones on average, and anion vacancies' 0.5 eV."}}, "run_times": {"this_property": ["Our DFT code, r²SCAN single point, 2 runs (12 atoms): 9 s (40 k-points) and 20 s (144 k-points) on 4 vCPUs (AMD EPYC).", "Our DFT code, r²SCAN single point with band energies (12 atoms, 100 k-points, bands at 148 k-points): 15 s on 16 vCPUs (AMD EPYC).", "Our DFT code, r²SCAN single point with band energies, 2 runs (12 atoms, 100 k-points): 17 s (bands at 22 k-points) and 17 s (bands at 30 k-points) on 4 vCPUs (AMD EPYC).", "Our DFT code, HSE06 single point with band energies (12 atoms, 70 k-points, bands at 6 k-points): 3.4 min on 16 vCPUs (AMD EPYC).", "Our DFT code, r²SCAN single point with band energies (12 atoms, 70 k-points, bands at 4 k-points): 19 s on 4 vCPUs (AMD EPYC).", "Our DFT code, r²SCAN DFPT Γ-point phonons, permittivity and Born charges with their ground state (12 atoms, 100 k-points, further k-points of its own for the field's response): 1.7 min on 16 vCPUs (AMD EPYC).", "pydefect, finite-size charge corrections, 28 runs: 2 to 3 s each on 4 vCPUs, summing to 67 s.", "Its runs, timed or not, include those on the perfect crystal, and the semilocal search for the defect's structures."]}}